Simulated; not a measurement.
{"material": "Ga0.75Sc0.25N with B on 2.08% of the cation sites, stress-free", "series": ["Wurtzites with 1 B on cation sites, in a cell of 48 formula units, stress-free: the host changes", "Ga0.75Sc0.25N with 1 X on cation sites, in a cell of 48 formula units, stress-free: the element X changes", "Ga0.75Sc0.25N with n B on cation sites, in a cell of 48 formula units, stress-free: the number n changes"], "method": "Plane-wave PAW DFT in our DFT code, with static nuclei, in a neutral periodic cell of 48 formula units, Ga35Sc12BN48. Structures were searched with the learned potential PET-MAD, which also proposed the steps, and relaxed on r²SCAN+rVV10's forces at the k-point (¼, ¼, ¼). Values in r²SCAN, PBEsol and LDA are each relaxed again in that functional, on its own lattice, and HSE06's are single points on the r²SCAN+rVV10 structures. Energies, gaps and charges are taken on four k-points that include Γ, after a search for lower electronic states, which also tries spin in the main method, and in the others if the gap is narrow. A gap is between the last filled and the first empty level there, a defect's included. The smooth cutoff is centred at 570 eV, or 510 eV in HSE06. The cell's size and c/a are free, and it keeps its hexagonal or cubic shape. The cations are in one fixed quasi-random arrangement. Coordinations are Hoppe's effective ones, with their weighted bond lengths. The layered structure is the wurtzite's own cell, relaxed with each column's mean buckling held at zero, so it needn't be a minimum. Rock salt and zinc blende have a quasi-random arrangement of their own. Two cells' levels are lined up by the mean electrostatic potential at their N atoms. There is no vibrational, surface or interface energy.", "known_errors": ["The checks against measurements give mean differences, for r²SCAN+rVV10 unless another method is named. Our marks were set beforehand. A value's is in brackets, and changes between compositions or stresses have to be within 50% of their size, with 80% going the right way.", "The lattice constant a, against AlScN and GaScN films: 0.8% off on 13 values (mark 1%); the changes are 31% off; 9 of 9 go the right way. This met our marks.", "The ratio c/a, against AlScN, AlBN, GaScN and ZnMgO films: 0.9% off on 20 values (mark 1.5%); the changes are 33% off; 12 of 12 go the right way. This met our marks.", "The HSE06 gap, against AlScN, AlBN, AlYN and ZnMgO films: 12% off on 13 values (mark 10%); the changes are 39% off; 7 of 8 go the right way. This missed our marks.", "The dopant's share past which rock salt is lower than wurtzite, against where it first appears in films: 33% off on 4 values (mark 25%). This missed our marks. It's 49% against 35 to 40% in AlScN, 37% against 58% in ZnMgO, and 19% against 30% in AlCrN.", "Other dopants weren't checked, nor the effects of vacancies or strain.", "VASP's r²SCAN+rVV10 differs by 1% on 7 energies (of 339 meV per formula unit on average).", "In undoped crystals, on 33 energies (of 350 meV per formula unit on average), the differences from the RPA are 3% for r²SCAN+rVV10, 5% for r²SCAN, 9% for PBEsol, 6% for LDA and 4% for HSE06.", "A doped cell's stress-free phases are searched twice, the second time harder. So a lower form may remain.", "Another quasi-random arrangement of the dopants changed 36 energies between phases by 5% on average, and 27 meV per formula unit at most."], "energy_over_the_wurtzite_phase_meV_per_formula_unit": {"layered hexagonal (held flat)": {"r²SCAN+rVV10": 261.4, "r²SCAN": 270.0, "PBEsol": 244.8, "LDA": 249.9, "HSE06": 268.0, "methods_agree_on_the_sign": "yes"}, "rock salt": {"r²SCAN+rVV10": 464.0, "r²SCAN": 516.1, "PBEsol": 439.9, "LDA": 438.3, "HSE06": 524.7, "methods_agree_on_the_sign": "yes"}, "zinc blende": {"r²SCAN+rVV10": 48.7, "r²SCAN": 48.4, "PBEsol": 43.7, "LDA": 43.8, "HSE06": 53.5, "methods_agree_on_the_sign": "yes"}}, "lowest_of_these": {"r²SCAN+rVV10": "wurtzite", "r²SCAN": "wurtzite", "PBEsol": "wurtzite", "LDA": "wurtzite", "HSE06": "wurtzite"}, "changes": {"from": "GaN with Sc on 25% of the cation sites, stress-free", "the layered hexagonal (held flat) phase's energy over the wurtzite phase's, in meV per formula unit": {"r²SCAN+rVV10": -6.8, "r²SCAN": -8.8, "PBEsol": -3.5, "LDA": -2.2, "HSE06": -8.1, "methods_agree_on_the_sign": "yes"}, "the rock salt phase's energy over the wurtzite phase's, in meV per formula unit": {"r²SCAN+rVV10": -8.4, "r²SCAN": -12.7, "PBEsol": -6.9, "LDA": -5.3, "HSE06": -12.1, "methods_agree_on_the_sign": "yes"}, "the zinc blende phase's energy over the wurtzite phase's, in meV per formula unit": {"r²SCAN+rVV10": -3.2, "r²SCAN": -3.2, "PBEsol": -3.1, "LDA": -3.3, "HSE06": -3.1, "methods_agree_on_the_sign": "yes"}, "the wurtzite phase's gap, in eV": {"r²SCAN+rVV10": 0.02, "r²SCAN": 0.03, "PBEsol": 0.03, "LDA": 0.03, "HSE06": 0.02, "methods_agree_on_the_sign": "too close to tell"}, "the wurtzite phase's last filled and first empty levels, in eV": {"HSE06": [0.02, 0.05]}}, "phases": {"wurtzite": {"search": "PET-MAD relaxed 51 starts, of which 51 kept this phase, and r²SCAN+rVV10 refined 2.", "r²SCAN+rVV10": {"a_A": 3.256, "c_A": 5.164, "c_over_a": 1.586, "mean_u": 0.3843, "least_and_most_buckling_of_a_column_A": [0.45, 0.78], "volume_per_cation_site_A3": 23.71, "by_element": {"Ga": {"coordination": 4.0, "bond_A": 1.954, "bader_charge_e": 1.65}, "Sc": {"coordination": 4.0, "bond_A": 2.074, "bader_charge_e": 1.89}, "B": {"coordination": 3.9, "bond_A": 1.655, "bader_charge_e": 2.19}, "N": {"coordination": 3.8, "bond_A": 1.961, "bader_charge_e": -1.72}}}, "r²SCAN": {"a_A": 3.262, "c_A": 5.178}, "PBEsol": {"a_A": 3.257, "c_A": 5.168}, "LDA": {"a_A": 3.228, "c_A": 5.12}, "gap_eV": {"r²SCAN+rVV10": 2.85, "r²SCAN": 2.86, "PBEsol": 2.41, "LDA": 2.62, "HSE06": 3.68}}, "layered hexagonal (held flat)": {"r²SCAN+rVV10": {"a_A": 3.391, "c_A": 4.615, "c_over_a": 1.361, "mean_u": 0.5, "least_and_most_buckling_of_a_column_A": [0.0, 0.0], "volume_per_cation_site_A3": 22.98, "by_element": {"Ga": {"coordination": 3.8, "bond_A": 1.97, "bader_charge_e": 1.68}, "Sc": {"coordination": 4.6, "bond_A": 2.12, "bader_charge_e": 1.9}, "B": {"coordination": 3.0, "bond_A": 1.533, "bader_charge_e": 2.25}, "N": {"coordination": 3.7, "bond_A": 1.972, "bader_charge_e": -1.75}}}, "r²SCAN": {"a_A": 3.393, "c_A": 4.646}, "PBEsol": {"a_A": 3.394, "c_A": 4.612}, "LDA": {"a_A": 3.366, "c_A": 4.559}, "gap_eV": {"r²SCAN+rVV10": 2.08, "r²SCAN": 2.07, "PBEsol": 1.63, "LDA": 1.85, "HSE06": 2.85}, "last_filled_and_first_empty_levels'_shifts_from_the_wurtzite_phase_eV": {"HSE06": [0.76, -0.07]}}, "rock salt": {"search": "PET-MAD relaxed 51 starts, of which 51 kept this phase, and r²SCAN+rVV10 refined 3.", "r²SCAN+rVV10": {"a_A": 4.292, "volume_per_cation_site_A3": 19.77, "by_element": {"Ga": {"coordination": 5.8, "bond_A": 2.117, "bader_charge_e": 1.71}, "Sc": {"coordination": 5.9, "bond_A": 2.191, "bader_charge_e": 1.92}, "B": {"coordination": 3.0, "bond_A": 1.496, "bader_charge_e": 2.23}, "N": {"coordination": 5.5, "bond_A": 2.092, "bader_charge_e": -1.77}}}, "r²SCAN": {"a_A": 4.303}, "PBEsol": {"a_A": 4.295}, "LDA": {"a_A": 4.257}, "gap_eV": {"r²SCAN+rVV10": 2.08, "r²SCAN": 2.07, "PBEsol": 1.56, "LDA": 1.61, "HSE06": 2.81}, "last_filled_and_first_empty_levels'_shifts_from_the_wurtzite_phase_eV": {"HSE06": [0.53, -0.34]}}, "zinc blende": {"search": "PET-MAD relaxed 51 starts, of which 51 kept this phase, and r²SCAN+rVV10 refined 2.", "r²SCAN+rVV10": {"a_A": 4.564, "volume_per_cation_site_A3": 23.77, "by_element": {"Ga": {"coordination": 4.0, "bond_A": 1.957, "bader_charge_e": 1.62}, "Sc": {"coordination": 4.0, "bond_A": 2.069, "bader_charge_e": 1.88}, "B": {"coordination": 3.9, "bond_A": 1.649, "bader_charge_e": 2.19}, "N": {"coordination": 3.8, "bond_A": 1.961, "bader_charge_e": -1.7}}}, "r²SCAN": {"a_A": 4.574}, "PBEsol": {"a_A": 4.566}, "LDA": {"a_A": 4.525}, "gap_eV": {"r²SCAN+rVV10": 2.83, "r²SCAN": 2.83, "PBEsol": 2.37, "LDA": 2.57, "HSE06": 3.66}, "last_filled_and_first_empty_levels'_shifts_from_the_wurtzite_phase_eV": {"HSE06": [-0.14, -0.16]}}}, "r²SCAN+rVV10_structure_of_the_wurtzite_phase": {"cell_A": [[9.769, 0.0, 0.0], [0.0, 11.28, 0.0], [0.0, 0.0, 10.328]], "fractional_positions": {"Ga": "0.9992 0.0027 0.9992; 0.1616 0.2529 0.0016; 0.9988 0.1642 0.2515; 0.1599 0.4215 0.2491; 0.9947 0.0010 0.5028; 0.1555 0.2538 0.5011; 0.9954 0.1688 0.7517; 0.1584 0.4188 0.7519; 0.0001 0.5047 0.0050; 0.1543 0.9122 0.2555; 0.9948 0.5029 0.4946; 0.1555 0.7496 0.4952; 0.9931 0.6654 0.7450; 0.1601 0.9164 0.7471; 0.3279 0.1720 0.2586; 0.5035 0.4091 0.2567; 0.5071 0.2474 0.5014; 0.3331 0.4979 0.0060; 0.5015 0.7487 0.9992; 0.5061 0.9186 0.2552; 0.5082 0.7496 0.5037; 0.5030 0.9142 0.7477; 0.8360 0.2494 0.0013; 0.6706 0.1604 0.2554; 0.6734 0.9972 0.5038; 0.8337 0.2504 0.5025; 0.6740 0.1650 0.7494; 0.8386 0.4183 0.7528; 0.6671 0.5018 0.9995; 0.8416 0.7462 0.0057; 0.8421 0.9125 0.2527; 0.6748 0.5010 0.5041; 0.8365 0.7488 0.4941; 0.6764 0.6708 0.7528; 0.8390 0.9135 0.7493", "Sc": "0.1517 0.7481 0.0036; 0.3291 0.9997 0.0058; 0.5015 0.2535 0.0016; 0.3323 0.9956 0.4852; 0.3273 0.1646 0.7400; 0.5046 0.4187 0.7426; 0.3283 0.6698 0.2459; 0.3290 0.4970 0.4902; 0.3301 0.6695 0.7465; 0.6732 0.9952 0.9948; 0.8398 0.4186 0.2441; 0.6739 0.6689 0.2440", "B": "0.0039 0.6735 0.2524", "N": "0.0001 0.0017 0.1888; 0.1606 0.2530 0.1919; 0.9964 0.1646 0.4405; 0.1501 0.4134 0.4352; 0.9978 0.0044 0.6910; 0.1510 0.2569 0.6888; 0.9989 0.1681 0.9408; 0.1634 0.4192 0.9443; 0.0084 0.5320 0.1950; 0.1372 0.7439 0.2065; 0.9970 0.6652 0.4161; 0.1498 0.9130 0.4415; 0.9982 0.5024 0.6855; 0.1511 0.7532 0.6861; 0.9884 0.6583 0.9298; 0.1575 0.9195 0.9363; 0.3290 0.9994 0.2143; 0.5010 0.2426 0.2038; 0.3294 0.1794 0.4497; 0.5138 0.4126 0.4476; 0.3321 0.9868 0.6887; 0.5104 0.2424 0.6904; 0.3243 0.1722 0.9414; 0.5001 0.4272 0.9423; 0.3356 0.4885 0.1997; 0.5009 0.7606 0.1866; 0.3333 0.6775 0.4488; 0.5156 0.9115 0.4426; 0.3222 0.4957 0.6889; 0.5131 0.7503 0.6920; 0.3337 0.6639 0.9542; 0.4979 0.9094 0.9356; 0.6730 0.9953 0.1965; 0.8337 0.2407 0.1897; 0.6709 0.1624 0.4446; 0.8329 0.4147 0.4438; 0.6721 0.9982 0.6951; 0.8338 0.2528 0.6917; 0.6761 0.1699 0.9368; 0.8362 0.4168 0.9471; 0.6588 0.4944 0.1877; 0.8668 0.7426 0.1976; 0.6695 0.6642 0.4436; 0.8351 0.9152 0.4413; 0.6818 0.5079 0.6932; 0.8357 0.7521 0.6839; 0.6719 0.6690 0.9469; 0.8469 0.9070 0.9383"}}, "run_times": ["one phase's search with PET-MAD, and its r²SCAN+rVV10 relaxations in our DFT code, 6 runs (96 atoms): 93 to 220 s each on 8 vCPUs (AMD EPYC).", "one route's r²SCAN+rVV10 relaxations and elastic bands in our DFT code, with starts and steps from PET-MAD (96 atoms): 761 s on 8 vCPUs (AMD EPYC).", "r²SCAN+rVV10 single points in our DFT code, with a search for lower electronic states and Bader charges (96 atoms): 446 s on 16 vCPUs (AMD EPYC).", "the phases, bands and saddle relaxed again in r²SCAN, in our DFT code, with steps from PET-MAD (96 atoms): 884 s on 8 vCPUs (AMD EPYC).", "r²SCAN single points in our DFT code, with a search for lower electronic states (96 atoms): 248 s on 16 vCPUs (AMD EPYC).", "the phases, bands and saddle relaxed again in PBEsol, in our DFT code, with steps from PET-MAD (96 atoms): 530 s on 8 vCPUs (AMD EPYC).", "PBEsol single points in our DFT code, with a search for lower electronic states (96 atoms): 97 s on 16 vCPUs (AMD EPYC).", "the phases, bands and saddle relaxed again in LDA, in our DFT code, with steps from PET-MAD (96 atoms): 540 s on 8 vCPUs (AMD EPYC).", "LDA single points in our DFT code, with a search for lower electronic states (96 atoms): 66 s on 16 vCPUs (AMD EPYC).", "HSE06 single points in our DFT code, with a search for lower electronic states (96 atoms): 48 s on one H200."]}